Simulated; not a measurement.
{"formula": "Zr2Ga", "space_group": "P6_3/mmc", "property": "relaxed structure and formation energy", "method": {"name": "r²SCAN", "program": "dft", "known_error": "On alloys and other crystals with few anions or none in our tests, it missed measured formation enthalpies by 0.05 eV per atom and volumes by 1.5% on average. Its competing phases and elements may have used any of our builds. Put on one zero, their energies agreed within 0.13 meV per atom in nine of ten, but about one magnetic run in fifty ended in another state."}, "notes": ["A learned potential took the relaxation's first steps, and DFT finished it. No distortion of lower symmetry was looked for, except any that an order of spins or orbitals brings, so the crystal may be unstable against one.", "The hull is built from a list of measured and predicted phases of these elements, in the same method. Most of those were relaxed by a learned potential and then loosely by DFT, which in a few left the potential's cell as it was.", "In our tests the cohesive energies of 22 transition metals missed by 0.4 eV per atom on average, and a compound carries its elements' errors in proportion.", "The states at the Fermi level are averaged over about 0.1 eV.", "A label such as Zr1 counts that element's sites, in the structure's order.", "The formation energy is relative to ω-Zr (lower in r²SCAN than its usual form) and α-Ga."], "structure": {"cell": {"a": 4.861, "c": 5.853}, "sites": [["Zr", "2a", 0, 0, 0], ["Zr", "2c", "1/3", "2/3", 0.25], ["Ga", "2d", "1/3", "2/3", 0.75]], "relaxed_in": "r²SCAN", "before_relaxation": {"source": "a calculated one from the Alexandria database", "space_group": "P6_3/mmc", "cell": {"a": 4.874, "c": 5.889}, "sites": [["Zr", "2a", 0, 0, 0], ["Zr", "2c", "1/3", "2/3", 0.25], ["Ga", "2d", "1/3", "2/3", 0.75]]}}, "values": {"formation_energy_eV_per_atom": -0.49, "energy_above_hull_meV_per_atom": 40, "cohesive_energy_eV_per_atom": 5.23, "band_gap_eV": 0.0, "states_at_fermi_level_per_eV_per_atom": 0.94, "unenhanced_sommerfeld_coefficient_mJ_per_K2_per_mol_of_atoms": 2.21, "density_g_per_cm3": 6.99, "volume_Å3_per_atom": 19.96, "magnetic_order": "none", "dimensions_of_bonding": 3, "is_polar": false, "nearest_neighbours_Å": {"Zr–Ga": 2.81, "Zr–Zr": 2.93}, "neighbours": {"Zr1": "8 Zr (2 at 2.93 and 6 at 3.16 Å) and 6 Ga at 3.16 Å", "Zr2": "5 Ga (3 at 2.81 and 2 at 2.93 Å) and 6 Zr at 3.16 Å", "Ga": "11 Zr (3 at 2.81, 2 at 2.93 and 6 at 3.16 Å)"}, "lowest_mixture_of_other_formulas": [{"formula": "Zr5Ga3", "space_group": "P6_3/mcm", "share_of_atoms": 0.889, "formation_energy_eV_per_atom": -0.582, "structure_is_from": "the Materials Project"}, {"formula": "Zr", "share_of_atoms": 0.111}], "energy_above_that_mixture_meV_per_atom": 27}, "measured": ["Measured on GaZr2 (C16, I4/mcm): band gap 0 eV (a metal, no gap).", "Measured on Zr2Ga (I4/mcm): formation enthalpy -160.2 kJ/mol (powder, high-temperature direct synthesis calorimetry).", "Measured on Zr2Ga (I4/mcm): formation enthalpy -160 kJ/mol, or -0.553 eV per atom (give or take 0.022, by direct synthesis calorimetry).", "Measured on Zr2Ga (I4/mcm): formation enthalpy -160 kJ/mol (give or take 0.022, by direct synthesis calorimetry).", "Measured on Zr2Ga (I4/mcm): volume 20.39 Å³/atom (diffraction)."], "notes_on_the_results": {"notes": ["The crystal lies 40 meV per atom above another structure of this formula, a measured one (COD 1524521) in space group I4/mcm. That structure has a formation energy of −0.530 eV per atom and 20.4 Å³ per atom, and is listed with 6 atoms in its primitive cell. On its own mesh of k-points, that structure's gap is zero in r²SCAN.", "The relaxed crystal is itself among the listed phases, one built by analogy.", "No lower state came from starting with parallel or opposed spins."]}, "run_times": {"relaxation_and_ground_state": ["The learned potential PET-MAD, first guess at the structure, which DFT may not use (6 atoms): 10 s on 4 vCPUs (AMD EPYC).", "r²SCAN single point, 12 runs: from 6 s to 32 s (both of those: 6 atoms, 294 k-points, spin-polarised, light settings) on 4 vCPUs (Intel Xeon), summing to 2.6 min.", "r²SCAN single point, 5 runs (12 atoms, 192 k-points, spin-polarised, light settings): 10 to 15 s each on 16 vCPUs (Intel Xeon), summing to 63 s.", "r²SCAN relaxation (6 atoms, 448 k-points, 5 steps): 15 s on 4 vCPUs (Intel Xeon).", "r²SCAN single point with band energies (6 atoms, 448 k-points, bands at 162 k-points): 9 s on 4 vCPUs (Intel Xeon).", "Together these used 29 vCPU-minutes."]}}